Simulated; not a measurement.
{"formula": "MgSeO4", "space_group": "Cmcm", "property": "electronic permittivity and Born charges", "method": {"name": "HSE06 perturbation theory, with the ions held, on the structure from r²SCAN", "program": "dft", "known_error": "In our tests of HSE06 on 19 crystals without moments, the electronic permittivity was typically 2% from the measured one, and at worst 35% too low."}, "notes": ["The indices and the reflectance, at normal incidence, hold well below the gap and above the vibrations, and the polarisability is by Clausius and Mossotti's relation. A single permittivity is a mean over directions, and the single index and the reflectance follow from the mean electronic permittivity. The principal indices are listed lowest first, and the birefringence is their spread.", "Tensors have x along a and y in the plane of a and b, and a Born tensor is that of the atom at its site's listed position, with a row for each direction of the field. An element's sites are numbered in the structure's order.", "The structure's stability wasn't tested in HSE06.", "The remaining notes are on the crystal's structure and ground state.", "The gap in r²SCAN is typically 20 to 30% too narrow, by our tests."], "values": {"electronic_permittivity": 2.74, "refractive_index": 1.65, "principal_refractive_indices": [1.646, 1.646, 1.672], "birefringence": 0.027, "reflectance_below_the_gap": 0.061, "electronic_polarisability_Å3_per_formula_unit": 6.35, "electronic_permittivity_tensor": [[2.8, 0, 0], [0, 2.71, 0], [0, 0, 2.71]], "born_charges_e": [{"site": "Mg", "mean": 2.35, "tensor": [[2.5, 0, 0], [0, 2.39, -0.51], [0, 0.42, 2.16]]}, {"site": "Se", "mean": 3.43, "tensor": [[3.54, 0, 0], [0, 3.41, 0], [0, 0, 3.34]]}, {"site": "O1", "mean": -1.35, "tensor": [[-0.98, 0, 0], [0, -1.62, -0.36], [0, -0.51, -1.44]]}, {"site": "O2", "mean": -1.54, "tensor": [[-2.04, -0.57, 0], [-0.55, -1.28, 0], [0, 0, -1.31]]}]}, "structure": {"cell": {"a": 5.441, "b": 8.197, "c": 6.504}, "sites": [["Mg", "4a", 0, 0, 0], ["Se", "4c", 0, 0.3517, 0.25], ["O", "8f", 0, 0.2444, 0.0406], ["O", "8g", 0.2472, 0.4717, 0.25]], "relaxed_in": "r²SCAN", "starting_structure": "a calculated one from the Materials Project"}, "ground_state": {"method": "r²SCAN", "program": "dft", "energy_above_hull_meV_per_atom": 0, "magnetic_order": "none"}, "run_times": {"this_property": ["HSE06 single point (12 atoms, 3×3×3 k-mesh): 7 s on 16 vCPUs (AMD EPYC).", "HSE06 DFPT permittivity and Born charges with their ground state (12 atoms, 3×3×3 k-mesh, 4×4×4 k-mesh for the field's response in a reduced basis, 18-point k-mesh for the exact exchange in that response): 11 min on 16 vCPUs (AMD EPYC).", "Together these used 3.1 vCPU-hours."]}}